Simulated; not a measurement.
{"property": "core-level binding energies and their shifts (XPS)", "surface": "Ru(0001), with a quarter layer of O in hcp hollows (2×2)", "species": "NF3 (nitrogen trifluoride), adsorbed whole. Its N is bonded to 1 Ru of the surface.", "structure_from": "r²SCAN+rVV10 in our DFT code relaxed it, after a search with a learned potential. It's the lowest structure found in which the adsorbate stays whole, but the search also met a lower product of a reaction. In that functional it lies at -0.71 eV from the clean slab and the free adsorbate.", "series": ["Core levels after adsorption of fluorinating gases on Ru(0001), with a quarter layer of O in hcp hollows (2×2), changing the gas", "Core levels after adsorption of the compounds MF3 on Ru(0001), with a quarter layer of O in hcp hollows (2×2), changing the central atom M", "Core levels after adsorption of NF3 on metals with adsorbed O, changing the metal, with its usual cover of O", "Core levels after adsorption of NF3 on the metals, nitrides and oxides that meet in selective deposition, changing the surface", "Core levels after adsorption of NF3 on Ru(0001), changing how the surface is ended"], "slab": "The slab was cut from the bulk crystal, with 4 atomic layers. The lowest 2 are held at the bulk's places. Here its cell has 64 Ru, 4 O, N and 3 F in all, on 1.01 nm², which makes 0.99 of the added species per nm².", "definition": "A binding energy is the energy that takes one electron out of that atom's core shell, with the other electrons relaxed and the nuclei held, as in the main line of an X-ray photoelectron spectrum (XPS). It counts from the Fermi level. For a shift from a gas, the clean face's work function is added. A shift is this line less the other, so that a positive one is a higher binding energy. Its initial-state part is the change in the depth of the shell's Kohn–Sham level without a hole, and its final-state part is the rest, which is negative where the hole is better screened. Satellites, multiplets and vibrations are left out.", "method": "Plane-wave PAW DFT in VASP 6.6.1, in r²SCAN, RPBE and PBEsol, all on that one structure, with a cutoff of 450 eV, real-space projectors, Gaussian smearing of 0.15 eV, a shifted 3×3 mesh, and the Coulomb kernel cut off across the vacuum. The PAW files are Ru, O, N_GW and F. Each energy is the difference of two self-consistent total energies, with and without the hole (ΔSCF). The hole is spherical and has no spin, and the rest of the core is frozen. The runs have no spin. The electron goes to the Fermi level. Our own classical correction, for a charge and its mirror image with the calculated dipole, takes out the repulsion of the hole's periodic images. Charges are Bader's, from critic2, and count the hole's own. They're only a rough guide to a shift, since a hole makes its atom's basin swell, and the border between two atoms of one element moves easily. So a species' gain of Bader electrons overstates what the hole draws from the slab, most of all where its atom is bonded to the surface. A bond here is a distance within about 0.4 Å of the sum of two covalent radii.", "scale": "The calculation gives only differences, so each functional is made to match one measured line of each element, which no shift depends on: N 1s at 405.52 eV in NH3 gas (as given by Jana and Herbert, 2023); F 1s at 694.31 eV in HF gas (as given by Beach, 1985); Ru 3d5/2 at 280 eV from the Fermi level in ruthenium (as given by the X-Ray Data Booklet).", "known_errors": "Our lab check was on faces of metals, clean and with atoms or small molecules. r²SCAN missed 19 measured shifts of the substrate's own top atoms by 0.07 eV on average, or 20% of their mean size (RPBE by 0.06 eV and PBEsol by 0.06 eV), and by 0.1 at most, and had the right sign in 15 of the 15 of 0.2 eV or more. It missed 34 binding energies by 0.20 eV on average, or 0.05% (RPBE by 0.26 eV and PBEsol by 0.27 eV), and by 0.7 at most. In a change of those from one species or surface to another it missed by 0.29 eV, or 23% of the changes' mean size. That met our own marks. It had no case like this one, with such a species on this sort of substrate, so these values' errors may be larger. On the molecules by which we chose the PAW files, r²SCAN's shifts differed on average from those of all-electron PySCF, whose whole core relaxes, by 0.04 eV for N (1%; 8 molecules; 0.02 eV in the final-state part alone), 0.03 eV for F (3%; 8 molecules; 0.01 eV in the final-state part alone) and 0.34 eV for Ru (5%; 3 molecules; 0.07 eV in the final-state part alone). In tests on Al, Cu or Ru, a line moved by 0.02 eV on average and 0.07 at most with the holes twice as far apart, at the same coverage (6 holes, in PBEsol); by 0.01 eV on average and 0.02 at most with a finer k-mesh (6 holes, in PBEsol); by 0.04 eV on average and 0.14 at most with a cutoff of 600 eV and exact projectors (6 holes, in r²SCAN). At the top of a tall species the holes' distance moved one by 0.11 eV. No thicker slab of a metal was tested. No shift of a surface species from a free molecule was checked against measurements, and such a one also has the error of the face's vacuum level. The lines are for this coverage, and include the field of the species in the other cells. In three PBEsol tests outside metals, a quarter of the coverage moved a line by 0.14 to 0.37 eV, or 14 to 27% of the species' change to the vacuum level. A line also depends on its structure: bonds 0.02 Å shorter moved one molecule's Hf 4f by 0.22 eV.", "substrate": {"about": "Its own lines are of a hole in a supercell of 96 atoms of the bulk crystal, at the slab's calculated lattice. The scales' crystals have lattices of their own, so even a pure metal's line can differ a little from the one that sets its scale.", "binding_energy_eV": {"Ru 3d5/2": {"r²SCAN": 279.99, "RPBE": 280.0, "PBEsol": 279.99}}, "clean_face's_work_function_eV": {"r²SCAN": 5.21, "RPBE": 5.02, "PBEsol": 5.3}, "work_function_with_the_species_in_r²SCAN_eV": 5.02}, "lines": [{"line": "N 1s", "atom": "N1", "which_is": "N in NF3, bonded to 3 F, and to Ru of the surface", "atoms_like_it_with_itself": 1, "bond_lengths_ang": {"F": [1.39, 1.39, 1.39], "surface Ru": [2.19]}, "height_over_the_clean_face's_outermost_heavy_atom_ang": 1.1, "binding_energy_eV": {"r²SCAN": 405.2, "RPBE": 404.85, "PBEsol": 405.0}, "shifts": [{"from": "free NF3's N bonded to 3 F", "eV": {"r²SCAN": -3.8, "RPBE": -4.01, "PBEsol": -3.82}, "initial-state_part_in_r²SCAN_eV": 1.51, "final-state_part_in_r²SCAN_eV": -5.31}], "in_r²SCAN": {"bader_charge_without_and_with_the_hole_e": [0.77, 0.33], "species'_gain_of_bader_electrons_with_the_hole": 1.01, "correction_for_the_hole's_images_already_included_eV": 0.0}}, {"line": "F 1s", "atom": "F2", "which_is": "F in NF3, bonded to N", "atoms_like_it_with_itself": 3, "bond_lengths_ang": {"N": [1.39]}, "height_over_the_clean_face's_outermost_heavy_atom_ang": 1.7, "binding_energy_eV": {"r²SCAN": 686.21, "RPBE": 686.08, "PBEsol": 686.14}, "shifts": [{"from": "free NF3's F bonded to N", "eV": {"r²SCAN": -3.37, "RPBE": -3.49, "PBEsol": -3.33}, "initial-state_part_in_r²SCAN_eV": 0.8, "final-state_part_in_r²SCAN_eV": -4.17}], "in_r²SCAN": {"bader_charge_without_and_with_the_hole_e": [-0.29, 0.13], "species'_gain_of_bader_electrons_with_the_hole": 0.78, "correction_for_the_hole's_images_already_included_eV": -0.01}}, {"line": "Ru 3d5/2", "atom": "Ru3", "which_is": "surface Ru bonded to 9 Ru, and to N of the species", "atoms_like_it_with_itself": 1, "bond_lengths_ang": {"Ru": "2.61 to 2.71", "species N": [2.19]}, "height_over_the_clean_face's_outermost_heavy_atom_ang": -1.1, "binding_energy_eV": {"r²SCAN": 279.62, "RPBE": 279.64, "PBEsol": 279.68}, "shifts": [{"from": "the substrate's own line", "eV": {"r²SCAN": -0.37, "RPBE": -0.35, "PBEsol": -0.31}, "initial-state_part_in_r²SCAN_eV": -0.39, "final-state_part_in_r²SCAN_eV": 0.02}], "in_r²SCAN": {"bader_charge_without_and_with_the_hole_e": [0.07, -0.21], "correction_for_the_hole's_images_already_included_eV": 0.0}}], "agreement_of_the_functionals": {"shifts_whose_sign_they_agree_on": 3, "shifts_whose_sign_they_disagree_on": 0, "their_mean_span": "0.14 eV, or 6% of the shifts' mean size"}, "clean_face's_top_atoms'_binding_energies_in_r²SCAN_eV": ["Ru bonded to O and 9 Ru, 1.1 Å deep: 280.10", "Ru bonded to 9 Ru, 1.2 Å deep: 279.49", "Ru bonded to 12 Ru, 3.2 Å deep: 280.20"], "structure": {"about": "In Å, with z along the outward normal. The atoms with lines are numbered, and the rest of the species and the slab's nearest atoms follow.", "cell_ang": [[10.788, 0.0, 0.0], [-5.394, 9.343, 0.0], [0.0, 0.0, 20.0]], "atoms": ["N1 0.00 0.00 0.00", "F2 0.00 -1.24 0.63", "Ru3 0.00 0.00 -2.19", "F 1.07 0.62 0.63", "F -1.07 0.62 0.63", "Ru 0.00 -1.58 -4.27", "Ru 1.37 0.79 -4.27", "Ru -1.37 0.79 -4.28", "Ru -1.27 -2.40 -2.19", "Ru -2.71 0.09 -2.19", "Ru 1.28 -2.39 -2.19", "Ru -1.43 2.30 -2.19", "Ru 2.71 0.09 -2.19", "Ru 1.44 2.30 -2.19", "O -2.69 -1.56 -1.06", "O 0.01 3.11 -1.06", "O 2.70 -1.56 -1.06"]}, "run_times": ["the ground state of a slab in VASP, in PBEsol and then RPBE and then r²SCAN (72 atoms): 1,478 s on 16 vCPUs (AMD EPYC).", "a core hole of a slab in VASP, in PBEsol and then RPBE and then r²SCAN, 3 runs (72 atoms): 1,184 to 1,972 s each on 16 vCPUs (AMD EPYC)."]}